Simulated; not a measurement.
{"material": "monolayer TiS₃ on Bi(01-12)", "family": "contacts to monolayer semiconductors", "design": {"channel": "TiS3", "contact": "Bi", "face": "(01-12)"}, "system": "monolayer TiS₃ on Bi(01-12)", "channel": "TiS₃", "contact": "Bi", "contact_structure": "arsenic type", "contact_face": "(01-12)", "method": "One unstrained sheet on a slab of the contact, relaxed in r²SCAN+rVV10 by our DFT code, with 0.1 eV of Gaussian smearing, from a structure that the learned potential PET-MAD had chosen and relaxed. The free sheet's HSE06 band edges, with spin–orbit shifts from r²SCAN in VASP, are placed by the electrostatic potential at the sheet's innermost atoms. The values are the cells' weighted mean.", "check_against_measurements": {"summary": "Against published spectra of 18 monolayers on clean conductors (such as those of Bruix et al.), hole barriers were 0.20 eV off (root mean square, and 0.64 at worst), and the change from one channel to another 0.13 eV off, while three monolayer transistors' electron barriers (Xing et al. and Liu et al.) were 0.16 to 0.63 eV under the calculated ones. The change from one contact to another is much less sure: in those spectra it was 0.23 eV off, no better than predicting no change (0.20), and in devices, mostly of thicker flakes that were calculated as one sheet, it was 0.34 eV off against 0.42, a gain that rests on one laboratory's series, with only 5 of 14 large calculated changes measured at half their size or more. One more measured contact gave no result, as its relaxation didn't settle. A later comparison, with one spectrum each of MoSSe, WSSe, PtTe₂, phosphorene, arsenene and PbI₂ (such as that of Sakano et al.), was worse: their hole barriers were 0.38 eV off (0.73 for phosphorene), and a change of channel 0.41 eV, against 0.73 for predicting none. Beyond those, only the dichalcogenides of Mo and W, PtSe₂, InSe and GaSe were compared. The other properties, the metallic compounds and most of the other contacts weren't.", "properties": {"electron barrier": {"bar": "missed, with an error of 0.23 eV in a change of contact in spectra, against 0.20 for predicting no change, though it met the bar in devices and, over all the spectra, for a change of channel", "least_change_taken_as_resolved": "0.45 eV"}, "hole barrier": {"bar": "missed, with an error of 0.23 eV in a change of contact in spectra, against 0.20 for predicting no change, though it met the bar in devices and, over all the spectra, for a change of channel", "least_change_taken_as_resolved": "0.45 eV"}}, "failed": {"a barrier's change between two contacts, against spectra": "an error in a change of 0.23 eV, against a bar of 0.40 and 0.20 for predicting no change, though it beat that against devices"}}, "limits": "This is an ideal, clean and static contact to an undoped sheet, unlike a metal that is evaporated straight onto one. The free sheet's edges are moved rigidly, which leaves out the contact's screening of the gap and the mixing of their states. Barriers read from transistors can be far lower. Only pure Fe, Co and Ni have spin, and no charge density wave is looked for, though a contact's free top layer can relax into one. The sheet can shift one thin slab's work function by up to about 0.3 eV.", "definitions": "The electron barrier is the sheet's conduction edge less the Fermi level, and the hole barrier the Fermi level less its valence edge. The spacing is between the two facing planes of atoms. The work of separation parts the two without letting either relax.", "free_sheet": {"structure": "ZrSe₃ type", "lattice_A": [3.401, 5.006], "ionisation_energy_eV": 5.817, "electron_affinity_eV": 4.702}, "values": {"electron_barrier_eV": 0.245, "hole_barrier_eV": 0.87, "work_function_of_slab_underside_eV": 4.168, "vacuum_level_change_on_adding_sheet_eV": 0.812, "rigid_work_of_separation_J_per_m2": 0.388, "spacing_between_outer_planes_A": 3.375}, "cells": [{"contact_thickness": "6 planes", "contact_strains": [0.0305, -0.0183], "area_A2": 153.23, "weight": 0.5, "values": {"electron_barrier_eV": 0.251, "hole_barrier_eV": 0.864, "work_function_of_slab_underside_eV": 4.256, "vacuum_level_change_on_adding_sheet_eV": 0.735, "rigid_work_of_separation_J_per_m2": 0.379, "spacing_between_outer_planes_A": 3.362}, "largest_force_eV_per_A": 0.01, "structure_from_learned_potential": {"cell_A": [[-10.203, 0.0, 0.0], [-3.401, -15.018, 0.0], [0.0, 0.0, 29.506]], "symbols": ["Ti", "Ti", "S", "S", "S", "S", "S", "S", "Ti", "Ti", "S", "S", "S", "S", "S", "S", "Ti", "Ti", "S", "S", "S", "S", "S", "S", "Ti", "Ti", "S", "S", "S", "S", "S", "S", "Ti", "Ti", "S", "S", "S", "S", "S", "S", "Ti", "Ti", "S", "S", "S", "S", "S", "S", "Ti", "Ti", "S", "S", "S", "S", "S", "S", "Ti", "Ti", "S", "S", "S", "S", "S", "S", "Ti", "Ti", "S", "S", "S", "S", "S", "S", "Bi", "Bi", "Bi", "Bi", "Bi", "Bi", "Bi", "Bi", "Bi", "Bi", "Bi", "Bi", "Bi", "Bi", "Bi", "Bi", "Bi", "Bi", "Bi", "Bi", "Bi", "Bi", "Bi", "Bi", "Bi", "Bi", "Bi", "Bi", "Bi", "Bi", "Bi", "Bi", "Bi", "Bi", "Bi", "Bi", "Bi", "Bi", "Bi", "Bi", "Bi", "Bi"], "positions_A": [[-18.276, -12.621, 21.004], [-16.59, -10.114, 18.334], [-18.291, -11.141, 16.831], [-16.58, -11.609, 22.504], [-18.294, -9.1, 16.8], [-16.572, -8.636, 22.502], [-18.279, -10.114, 20.094], [-16.574, -12.616, 19.23], [-18.272, -7.614, 21.009], [-16.56, -5.108, 18.34], [-18.252, -6.124, 16.814], [-16.574, -6.602, 22.506], [-18.259, -4.083, 16.829], [-16.565, -3.627, 22.5], [-18.263, -5.11, 20.096], [-16.574, -7.612, 19.234], [-14.875, -12.62, 21.007], [-13.182, -10.114, 18.346], [-14.873, -11.118, 16.793], [-13.179, -11.608, 22.504], [-14.898, -9.078, 16.856], [-13.171, -8.636, 22.502], [-14.884, -10.12, 20.096], [-13.175, -12.616, 19.233], [-14.872, -7.615, 21.009], [-13.162, -5.104, 18.343], [-14.841, -6.12, 16.824], [-13.173, -6.602, 22.506], [-14.871, -4.078, 16.85], [-13.163, -3.629, 22.5], [-14.863, -5.111, 20.1], [-13.17, -7.611, 19.24], [-14.865, -2.607, 21.008], [-13.172, -0.102, 18.333], [-14.862, -1.12, 16.804], [-13.167, -1.595, 22.504], [-14.882, 0.919, 16.831], [-13.175, 1.375, 22.496], [-14.871, -0.106, 20.09], [-13.164, -2.606, 19.233], [-11.474, -12.621, 21.007], [-9.785, -10.107, 18.34], [-11.474, -11.14, 16.852], [-9.776, -11.609, 22.503], [-11.506, -9.098, 16.835], [-9.768, -8.635, 22.504], [-11.476, -10.116, 20.102], [-9.774, -12.617, 19.234], [-11.468, -7.614, 21.01], [-9.753, -5.105, 18.337], [-11.446, -6.134, 16.833], [-9.771, -6.601, 22.506], [-11.467, -4.093, 16.816], [-9.762, -3.627, 22.5], [-11.458, -5.11, 20.096], [-9.766, -7.61, 19.234], [-11.464, -2.608, 21.007], [-9.772, -0.097, 18.332], [-11.463, -1.117, 16.817], [-9.766, -1.593, 22.501], [-11.483, 0.925, 16.831], [-9.774, 1.376, 22.5], [-11.469, -0.105, 20.092], [-9.765, -2.606, 19.231], [-8.063, -2.607, 21.005], [-6.369, -0.1, 18.33], [-8.062, -1.123, 16.828], [-6.367, -1.593, 22.502], [-8.078, 0.917, 16.803], [-6.37, 1.376, 22.498], [-8.068, -0.102, 20.09], [-6.362, -2.605, 19.234], [0.158, 0.286, 13.374], [-2.306, -3.984, 13.394], [-4.67, -8.302, 13.42], [-7.095, -12.578, 13.413], [-6.199, -1.859, 13.409], [-8.601, -6.154, 13.397], [-10.972, -10.444, 13.373], [-11.537, -6.839, 13.417], [-3.703, -11.158, 13.39], [-2.76, -0.421, 13.366], [-5.234, -4.702, 13.372], [-7.606, -8.995, 13.399], [-10.016, -13.293, 13.4], [-9.117, -2.578, 13.403], [-9.342, -2.985, 10.235], [-11.772, -7.276, 10.235], [-3.998, -11.566, 10.235], [-3.026, -0.839, 10.235], [-5.455, -5.13, 10.235], [-7.885, -9.421, 10.235], [-10.314, -13.712, 10.235], [-10.875, -10.198, 10.211], [-13.304, -14.489, 10.211], [-2.13, -3.762, 10.211], [-4.559, -8.052, 10.211], [-6.988, -12.343, 10.211], [-6.016, -1.616, 10.211], [-8.446, -5.907, 10.211], [-8.481, -5.969, 7.0], [-10.91, -10.26, 7.0], [-13.34, -14.551, 7.0], [-2.165, -3.824, 7.0], [-4.594, -8.115, 7.0], [-7.024, -12.406, 7.0], [-6.052, -1.678, 7.0], [-10.014, -13.182, 7.049], [-9.042, -2.455, 7.049], [-11.472, -6.746, 7.049], [-3.698, -11.037, 7.049], [-2.726, -0.31, 7.049], [-5.156, -4.601, 7.049], [-7.585, -8.892, 7.049]]}, "structure_after_dft": {"cell_A": [[-10.203, 0.0, 0.0], [-3.401, -15.018, 0.0], [0.0, 0.0, 29.506]], "symbols": ["Ti", "Ti", "S", "S", "S", "S", "S", "S", "Ti", "Ti", "S", "S", "S", "S", "S", "S", "Ti", "Ti", "S", "S", "S", "S", "S", "S", "Ti", "Ti", "S", "S", "S", "S", "S", "S", "Ti", "Ti", "S", "S", "S", "S", "S", "S", "Ti", "Ti", "S", "S", "S", "S", "S", "S", "Ti", "Ti", "S", "S", "S", "S", "S", "S", "Ti", "Ti", "S", "S", "S", "S", "S", "S", "Ti", "Ti", "S", "S", "S", "S", "S", "S", "Bi", "Bi", "Bi", "Bi", "Bi", "Bi", "Bi", "Bi", "Bi", "Bi", "Bi", "Bi", "Bi", "Bi", "Bi", "Bi", "Bi", "Bi", "Bi", "Bi", "Bi", "Bi", "Bi", "Bi", "Bi", "Bi", "Bi", "Bi", "Bi", "Bi", "Bi", "Bi", "Bi", "Bi", "Bi", "Bi", "Bi", "Bi", "Bi", "Bi", "Bi", "Bi"], "positions_A": [[-18.274, -12.62, 20.963], [-16.582, -10.116, 18.313], [-18.284, -11.127, 16.791], [-16.574, -11.604, 22.467], [-18.28, -9.086, 16.807], [-16.572, -8.631, 22.474], [-18.274, -10.115, 20.077], [-16.571, -12.616, 19.189], [-18.271, -7.612, 20.975], [-16.561, -5.111, 18.317], [-18.261, -6.142, 16.815], [-16.57, -6.595, 22.476], [-18.262, -4.101, 16.785], [-16.569, -3.621, 22.463], [-18.267, -5.108, 20.077], [-16.57, -7.612, 19.202], [-14.873, -12.619, 20.967], [-13.174, -10.114, 18.318], [-14.864, -11.112, 16.766], [-13.172, -11.602, 22.466], [-14.885, -9.075, 16.835], [-13.171, -8.63, 22.476], [-14.877, -10.119, 20.077], [-13.174, -12.618, 19.191], [-14.87, -7.613, 20.976], [-13.164, -5.111, 18.316], [-14.856, -6.114, 16.779], [-13.169, -6.594, 22.476], [-14.864, -4.073, 16.837], [-13.168, -3.622, 22.465], [-14.866, -5.112, 20.079], [-13.169, -7.612, 19.202], [-14.867, -2.605, 20.965], [-13.169, -0.104, 18.305], [-14.86, -1.105, 16.753], [-13.166, -1.587, 22.466], [-14.876, 0.933, 16.815], [-13.174, 1.378, 22.462], [-14.872, -0.107, 20.064], [-13.166, -2.606, 19.19], [-11.473, -12.62, 20.966], [-9.778, -10.111, 18.32], [-11.473, -11.15, 16.842], [-9.77, -11.603, 22.464], [-11.483, -9.109, 16.785], [-9.769, -8.628, 22.477], [-11.473, -10.112, 20.082], [-9.773, -12.619, 19.192], [-11.469, -7.611, 20.977], [-9.756, -5.109, 18.313], [-11.454, -6.146, 16.826], [-9.767, -6.593, 22.474], [-11.474, -4.109, 16.774], [-9.765, -3.62, 22.467], [-11.463, -5.107, 20.076], [-9.769, -7.612, 19.202], [-11.467, -2.606, 20.966], [-9.772, -0.103, 18.305], [-11.465, -1.122, 16.793], [-9.765, -1.585, 22.461], [-11.475, 0.919, 16.796], [-9.772, 1.38, 22.467], [-11.47, -0.104, 20.068], [-9.768, -2.608, 19.189], [-8.066, -2.604, 20.963], [-6.369, -0.104, 18.3], [-8.066, -1.14, 16.813], [-6.365, -1.586, 22.463], [-8.079, 0.898, 16.752], [-6.37, 1.38, 22.465], [-8.067, -0.1, 20.064], [-6.364, -2.605, 19.19], [0.136, 0.275, 13.42], [-2.305, -4.012, 13.439], [-4.713, -8.328, 13.456], [-7.139, -12.625, 13.45], [-6.195, -1.873, 13.441], [-8.614, -6.173, 13.43], [-11.022, -10.478, 13.414], [-11.548, -6.859, 13.402], [-3.752, -11.174, 13.385], [-2.783, -0.446, 13.366], [-5.236, -4.712, 13.363], [-7.647, -9.016, 13.379], [-10.063, -13.319, 13.382], [-9.118, -2.567, 13.392], [-9.342, -2.985, 10.253], [-11.772, -7.276, 10.253], [-3.998, -11.566, 10.253], [-3.026, -0.839, 10.253], [-5.455, -5.13, 10.253], [-7.885, -9.421, 10.253], [-10.314, -13.712, 10.253], [-10.875, -10.198, 10.277], [-13.304, -14.489, 10.277], [-2.13, -3.762, 10.277], [-4.559, -8.052, 10.277], [-6.988, -12.343, 10.277], [-6.016, -1.616, 10.277], [-8.446, -5.907, 10.277], [-8.481, -5.969, 7.137], [-10.91, -10.26, 7.137], [-13.34, -14.551, 7.137], [-2.165, -3.824, 7.137], [-4.594, -8.115, 7.137], [-7.024, -12.406, 7.137], [-6.052, -1.678, 7.137], [-10.014, -13.182, 7.115], [-9.042, -2.455, 7.115], [-11.472, -6.746, 7.115], [-3.698, -11.037, 7.115], [-2.726, -0.31, 7.115], [-5.156, -4.601, 7.115], [-7.585, -8.892, 7.115]]}}, {"contact_thickness": "8 planes", "contact_strains": [0.0305, -0.0183], "area_A2": 153.23, "weight": 0.5, "values": {"electron_barrier_eV": 0.24, "hole_barrier_eV": 0.876, "work_function_of_slab_underside_eV": 4.081, "vacuum_level_change_on_adding_sheet_eV": 0.889, "rigid_work_of_separation_J_per_m2": 0.398, "spacing_between_outer_planes_A": 3.388}, "largest_force_eV_per_A": 0.013, "structure_from_learned_potential": {"cell_A": [[-10.203, 0.0, 0.0], [-3.401, -15.018, 0.0], [0.0, 0.0, 32.723]], "symbols": ["Ti", "Ti", "S", "S", "S", "S", "S", "S", "Ti", "Ti", "S", "S", "S", "S", "S", "S", "Ti", "Ti", "S", "S", "S", "S", "S", "S", "Ti", "Ti", "S", "S", "S", "S", "S", "S", "Ti", "Ti", "S", "S", "S", "S", "S", "S", "Ti", "Ti", "S", "S", "S", "S", "S", "S", "Ti", "Ti", "S", "S", "S", "S", "S", "S", "Ti", "Ti", "S", "S", "S", "S", "S", "S", "Ti", "Ti", "S", "S", "S", "S", "S", "S", "Bi", "Bi", "Bi", "Bi", "Bi", "Bi", "Bi", "Bi", "Bi", "Bi", "Bi", "Bi", "Bi", "Bi", "Bi", "Bi", "Bi", "Bi", "Bi", "Bi", "Bi", "Bi", "Bi", "Bi", "Bi", "Bi", "Bi", "Bi", "Bi", "Bi", "Bi", "Bi", "Bi", "Bi", "Bi", "Bi", "Bi", "Bi", "Bi", "Bi", "Bi", "Bi", "Bi", "Bi", "Bi", "Bi", "Bi", "Bi", "Bi", "Bi", "Bi", "Bi", "Bi", "Bi", "Bi", "Bi"], "positions_A": [[-11.092, -9.833, 24.227], [-9.378, -7.323, 21.558], [-11.061, -8.347, 20.054], [-9.393, -8.819, 25.722], [-11.086, -6.306, 20.053], [-9.383, -5.843, 25.71], [-11.081, -7.327, 23.314], [-9.391, -9.83, 22.457], [-11.086, -4.824, 24.216], [-9.392, -2.32, 21.538], [-11.081, -3.346, 20.024], [-9.388, -3.81, 25.71], [-11.105, -1.307, 20.022], [-9.396, -0.845, 25.707], [-11.091, -2.323, 23.296], [-9.384, -4.824, 22.443], [-7.69, -9.833, 24.226], [-5.973, -7.324, 21.554], [-7.662, -8.35, 20.046], [-5.992, -8.819, 25.723], [-7.682, -6.309, 20.038], [-5.982, -5.843, 25.71], [-7.677, -7.328, 23.311], [-5.988, -9.83, 22.454], [-7.684, -4.825, 24.215], [-5.991, -2.317, 21.539], [-7.679, -3.339, 20.022], [-5.987, -3.809, 25.71], [-7.704, -1.297, 20.03], [-5.996, -0.845, 25.708], [-7.69, -2.323, 23.296], [-5.982, -4.824, 22.441], [-7.697, 0.178, 24.216], [-6.006, 2.685, 21.557], [-7.703, 1.672, 20.031], [-6.0, 1.189, 25.713], [-7.724, 3.713, 20.051], [-5.99, 4.164, 25.72], [-7.703, 2.682, 23.31], [-5.996, 0.182, 22.443], [-4.29, -9.833, 24.227], [-2.576, -7.327, 21.557], [-4.264, -8.349, 20.038], [-2.592, -8.819, 25.723], [-4.274, -6.308, 20.042], [-2.581, -5.842, 25.711], [-4.279, -7.329, 23.312], [-2.59, -9.83, 22.454], [-4.283, -4.825, 24.216], [-2.59, -2.319, 21.537], [-4.277, -3.334, 20.019], [-2.587, -3.809, 25.712], [-4.304, -1.295, 20.028], [-2.593, -0.845, 25.708], [-4.288, -2.323, 23.296], [-2.583, -4.824, 22.444], [-4.295, 0.177, 24.216], [-2.606, 2.687, 21.555], [-4.3, 1.666, 20.045], [-2.599, 1.188, 25.714], [-4.325, 3.707, 20.058], [-2.588, 4.164, 25.721], [-4.299, 2.68, 23.313], [-2.594, 0.182, 22.442], [-0.894, 0.178, 24.215], [0.792, 2.685, 21.553], [-0.906, 1.668, 20.034], [0.802, 1.189, 25.713], [-0.918, 3.708, 20.044], [0.812, 4.165, 25.721], [-0.898, 2.682, 23.311], [0.806, 0.182, 22.441], [0.133, 0.227, 16.619], [-2.335, -4.064, 16.622], [-4.746, -8.359, 16.615], [-7.146, -12.655, 16.603], [-6.208, -1.922, 16.604], [-8.646, -6.197, 16.619], [-11.038, -10.515, 16.624], [-11.603, -6.957, 16.615], [-3.799, -11.252, 16.624], [-2.816, -0.531, 16.632], [-5.284, -4.823, 16.629], [-7.71, -9.1, 16.634], [-10.103, -13.417, 16.628], [-9.15, -2.676, 16.614], [-9.342, -2.985, 13.595], [-11.772, -7.276, 13.595], [-3.998, -11.566, 13.595], [-3.026, -0.839, 13.595], [-5.455, -5.13, 13.595], [-7.885, -9.421, 13.595], [-10.314, -13.712, 13.595], [-10.875, -10.198, 13.582], [-13.304, -14.489, 13.582], [-2.13, -3.762, 13.582], [-4.559, -8.052, 13.582], [-6.988, -12.343, 13.582], [-6.016, -1.616, 13.582], [-8.446, -5.907, 13.582], [-8.481, -5.969, 10.039], [-10.91, -10.26, 10.039], [-13.34, -14.551, 10.039], [-2.165, -3.824, 10.039], [-4.594, -8.115, 10.039], [-7.024, -12.406, 10.039], [-6.052, -1.678, 10.039], [-10.014, -13.182, 10.041], [-9.042, -2.455, 10.041], [-11.472, -6.746, 10.041], [-3.698, -11.037, 10.041], [-2.726, -0.31, 10.041], [-5.156, -4.601, 10.041], [-7.585, -8.892, 10.041], [-7.62, -8.954, 7.024], [-10.05, -13.245, 7.024], [-9.078, -2.518, 7.024], [-11.507, -6.808, 7.024], [-3.733, -11.099, 7.024], [-2.762, -0.372, 7.024], [-5.191, -4.663, 7.024], [-5.752, -1.149, 7.0], [-8.182, -5.44, 7.0], [-10.611, -9.731, 7.0], [-13.04, -14.022, 7.0], [-1.865, -3.294, 7.0], [-4.295, -7.585, 7.0], [-6.724, -11.876, 7.0]]}, "structure_after_dft": {"cell_A": [[-10.203, 0.0, 0.0], [-3.401, -15.018, 0.0], [0.0, 0.0, 32.723]], "symbols": ["Ti", "Ti", "S", "S", "S", "S", "S", "S", "Ti", "Ti", "S", "S", "S", "S", "S", "S", "Ti", "Ti", "S", "S", "S", "S", "S", "S", "Ti", "Ti", "S", "S", "S", "S", "S", "S", "Ti", "Ti", "S", "S", "S", "S", "S", "S", "Ti", "Ti", "S", "S", "S", "S", "S", "S", "Ti", "Ti", "S", "S", "S", "S", "S", "S", "Ti", "Ti", "S", "S", "S", "S", "S", "S", "Ti", "Ti", "S", "S", "S", "S", "S", "S", "Bi", "Bi", "Bi", "Bi", "Bi", "Bi", "Bi", "Bi", "Bi", "Bi", "Bi", "Bi", "Bi", "Bi", "Bi", "Bi", "Bi", "Bi", "Bi", "Bi", "Bi", "Bi", "Bi", "Bi", "Bi", "Bi", "Bi", "Bi", "Bi", "Bi", "Bi", "Bi", "Bi", "Bi", "Bi", "Bi", "Bi", "Bi", "Bi", "Bi", "Bi", "Bi", "Bi", "Bi", "Bi", "Bi", "Bi", "Bi", "Bi", "Bi", "Bi", "Bi", "Bi", "Bi", "Bi", "Bi"], "positions_A": [[-11.09, -9.832, 24.19], [-9.379, -7.329, 21.53], [-11.073, -8.339, 20.002], [-9.389, -8.814, 25.69], [-11.078, -6.297, 20.044], [-9.384, -5.839, 25.675], [-11.083, -7.33, 23.293], [-9.39, -9.831, 22.416], [-11.084, -4.823, 24.174], [-9.388, -2.321, 21.509], [-11.077, -3.331, 19.973], [-9.384, -3.804, 25.675], [-11.094, -1.291, 20.006], [-9.395, -0.842, 25.67], [-11.091, -2.324, 23.271], [-9.382, -4.824, 22.4], [-7.689, -9.831, 24.19], [-5.974, -7.326, 21.527], [-7.671, -8.363, 20.042], [-5.987, -8.813, 25.689], [-7.682, -6.323, 19.996], [-5.982, -5.838, 25.676], [-7.68, -7.325, 23.292], [-5.99, -9.831, 22.417], [-7.684, -4.823, 24.176], [-5.989, -2.322, 21.51], [-7.679, -3.343, 19.997], [-5.982, -3.803, 25.672], [-7.695, -1.301, 19.997], [-5.994, -0.841, 25.673], [-7.689, -2.322, 23.275], [-5.984, -4.826, 22.399], [-7.694, 0.178, 24.174], [-5.999, 2.686, 21.526], [-7.698, 1.681, 19.995], [-5.994, 1.194, 25.674], [-7.708, 3.721, 20.039], [-5.99, 4.168, 25.69], [-7.698, 2.681, 23.29], [-5.995, 0.18, 22.399], [-4.288, -9.832, 24.189], [-2.574, -7.33, 21.53], [-4.274, -8.36, 20.03], [-2.587, -8.815, 25.69], [-4.268, -6.319, 19.999], [-2.582, -5.839, 25.673], [-4.28, -7.326, 23.291], [-2.587, -9.831, 22.417], [-4.283, -4.822, 24.173], [-2.587, -2.322, 21.505], [-4.283, -3.354, 20.008], [-2.582, -3.804, 25.673], [-4.302, -1.314, 19.971], [-2.592, -0.841, 25.672], [-4.286, -2.32, 23.271], [-2.581, -4.824, 22.4], [-4.293, 0.178, 24.173], [-2.602, 2.686, 21.53], [-4.3, 1.654, 20.04], [-2.592, 1.194, 25.672], [-4.304, 3.696, 19.999], [-2.588, 4.169, 25.69], [-4.296, 2.685, 23.292], [-2.594, 0.179, 22.399], [-0.892, 0.178, 24.172], [0.799, 2.684, 21.527], [-0.907, 1.676, 19.998], [0.807, 1.193, 25.675], [-0.904, 3.717, 20.033], [0.812, 4.167, 25.688], [-0.895, 2.682, 23.29], [0.81, 0.182, 22.397], [0.125, 0.215, 16.632], [-2.342, -4.066, 16.626], [-4.758, -8.362, 16.616], [-7.156, -12.655, 16.608], [-6.214, -1.915, 16.614], [-8.656, -6.21, 16.624], [-11.048, -10.511, 16.634], [-11.596, -6.947, 16.635], [-3.787, -11.241, 16.641], [-2.806, -0.518, 16.65], [-5.273, -4.798, 16.658], [-7.7, -9.094, 16.657], [-10.092, -13.396, 16.646], [-9.138, -2.668, 16.638], [-9.342, -2.985, 13.602], [-11.772, -7.276, 13.602], [-3.998, -11.566, 13.602], [-3.026, -0.839, 13.602], [-5.455, -5.13, 13.602], [-7.885, -9.421, 13.602], [-10.314, -13.712, 13.602], [-10.875, -10.198, 13.561], [-13.304, -14.489, 13.561], [-2.13, -3.762, 13.561], [-4.559, -8.052, 13.561], [-6.988, -12.343, 13.561], [-6.016, -1.616, 13.561], [-8.446, -5.907, 13.561], [-8.481, -5.969, 10.121], [-10.91, -10.26, 10.121], [-13.34, -14.551, 10.121], [-2.165, -3.824, 10.121], [-4.594, -8.115, 10.121], [-7.024, -12.406, 10.121], [-6.052, -1.678, 10.121], [-10.014, -13.182, 10.162], [-9.042, -2.455, 10.162], [-11.472, -6.746, 10.162], [-3.698, -11.037, 10.162], [-2.726, -0.31, 10.162], [-5.156, -4.601, 10.162], [-7.585, -8.892, 10.162], [-7.62, -8.954, 7.128], [-10.05, -13.245, 7.128], [-9.078, -2.518, 7.128], [-11.507, -6.808, 7.128], [-3.733, -11.099, 7.128], [-2.762, -0.372, 7.128], [-5.191, -4.663, 7.128], [-5.752, -1.149, 7.059], [-8.182, -5.44, 7.059], [-10.611, -9.731, 7.059], [-13.04, -14.022, 7.059], [-1.865, -3.294, 7.059], [-4.295, -7.585, 7.059], [-6.724, -11.876, 7.059]]}}], "notes_on_the_results": {"notes": ["in the slab's own method the sheet's conduction edge lies at −0.12 eV from the Fermi level, so with 0.1 eV of smearing electrons enter that band and hold the Fermi level there; the electron barrier uses HSE06's edge with its spin–orbit shift, which lies at +0.37 eV from that one"]}, "run_times": ["starting structure from the learned potential PET-MAD, 2 runs (114 to 128 atoms): 62 to 79 s each on 16 vCPUs (AMD EPYC).", "r²SCAN+rVV10 relaxation in our DFT code, 2 runs (114 to 128 atoms): 615 to 712 s each on 60 vCPUs (AMD EPYC, Intel Xeon).", "r²SCAN+rVV10 single point in our DFT code, 2 runs (114 to 128 atoms): 132 to 252 s each on 60 vCPUs (AMD EPYC).", "r²SCAN+rVV10 single points on the whole and its two parts in our DFT code, 2 runs (114 to 128 atoms): 142 to 418 s each on 60 vCPUs (AMD EPYC, Intel Xeon)."]}